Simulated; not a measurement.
{"formula": "ZnIn2Se2S2", "space_group": "P1", "property": "point defect", "of": {"defect": "Zn vacancy"}, "method": {"name": "HSE06 supercell at one k-point, with the atoms held where r²SCAN+rVV10 left them after a search in PBEsol, and corrected for its size", "program": "VASP 6.6.1, with our DFT code for the band gap and the permittivities, and pydefect 0.10.1 for the correction", "known_error": "This sort of defect wasn't checked systematically, but donors' levels deeper than 0.1 eV were 0.3 eV from measured ones on average, and anion vacancies' 0.5 eV; it binds localised holes less deeply than our study in r²SCAN, by up to 2 eV in the widest gaps."}, "notes": ["Charges from +4 to −2 were calculated, in a supercell of 49 atoms whose images lie 10.5 Å apart. There, at one mean-value k-point, away from Γ, VASP relaxed 50 defect structures with PBEsol, and then, with r²SCAN+rVV10, the best at each charge that the defect held. A relaxation stops, often at its first step in the second functional, once it is predicted to gain under 4 meV more in the first or 8 meV in the second, and that gain is counted. One that runs out of steps may have up to 50 meV left. The size correction (after Kumagai and Oba) uses a static permittivity of 9.3 to 10.2 by axis.", "The remaining notes are on the crystal's structure and ground state.", "The gap in r²SCAN+rVV10 is typically 20 to 30% too narrow, by our tests."], "caution": "Some of these results are doubtful; see the notes after them.", "values": {"host_band_gap_eV": 2.18, "stable_charges": [2, 0, -1, -2], "further_charges_may_be_stable": true, "transition_levels": [{"charges": "+2/0", "above_valence_band_eV": 0.28, "below_conduction_band_eV": 1.9}, {"charges": "0/-1", "above_valence_band_eV": 0.96, "below_conduction_band_eV": 1.23}, {"charges": "-1/-2", "above_valence_band_eV": 1.21, "below_conduction_band_eV": 0.97}]}, "structure": {"cell": {"a": 5.554, "b": 5.603, "c": 6.878, "alpha": 113.34, "beta": 113.83, "gamma": 89.97}, "sites": [["Zn", "1a", 0, 0, 0], ["In", "1a", 0.5019, 0.4864, 0.0034], ["In", "1a", 0.7421, 0.2404, 0.5018], ["Se", "1a", 0.1322, 0.6447, 0.7328], ["Se", "1a", 0.9236, 0.8591, 0.2698], ["S", "1a", 0.3499, 0.3689, 0.2528], ["S", "1a", 0.6189, 0.0925, 0.7507]], "relaxed_in": "r²SCAN+rVV10", "starting_structure": "a calculated one from the Open Quantum Materials Database"}, "ground_state": {"method": "r²SCAN+rVV10", "program": "our DFT code", "energy_above_hull_meV_per_atom": 18, "magnetic_order": "none"}, "notes_on_the_results": {"notes": ["VASP then ran HSE06 on seven of the defect's structures and on the perfect cell, with the atoms held. Those are the states that were stable in r²SCAN or might become so, and the hybrid hasn't tested any other charge. The valence-band top is the perfect cell's highest level, moved by r²SCAN's step from its k-point to the true top, and the gap of 2.2 eV is HSE06's by our DFT code.", "As the Fermi level rises through the gap, the defect's charge goes from +2 to 0, then −1, then −2. (+2/0) lies 0.28 eV above the valence-band top and 1.90 eV below the conduction-band bottom. It takes more than one electron at once (negative U), and there the charge +1 lies 0.24 eV higher. (0/−1) lies 0.96 eV above the valence-band top and 1.23 eV below the conduction-band bottom. (−1/−2) lies 1.21 eV above the valence-band top and 0.97 eV below the conduction-band bottom.", "Counting from the valence-band top, the study from r²SCAN+rVV10's energies, in the same gap, has (+2/0) at 0.14 eV; (0/−1) unsettled at 0.64 eV; (−1/−2) at 1.30 eV. That study's energy at a charge of −1 isn't plain r²SCAN's, whose self-interaction tends to spread a carrier. The trapped hole's energy is taken from its orbital, as calculated in the same structure without that carrier.", "At a charge of −2, its 2 nearest S (at first 2.34 Å away) move about 0.05 Å inwards, and its 2 nearest Se (at first 2.46 Å away) move about 0.15 Å inwards. At a charge of −1, with one unpaired electron and 86% of the atoms' spin on two Se, its 2 nearest S (at first 2.34 Å away) move by under 0.05 Å on average, and its 2 nearest Se (at first 2.46 Å away) move by 0.1 to 0.6 Å inwards. At a charge of 0, one Se atom nearby moves 1.3 Å towards the site, and then has 1 Se at 2.46 Å and 2 In at 2.77 Å. At a charge of +2, one Se atom nearby moves 3.0 Å, into the empty site, and then has 2 S at 2.38 to 2.55 Å and 1 Se at 2.61 Å.", "With self-interaction taken out, the study in r²SCAN traps a hole 1.30 eV from the valence-band top, at a charge of −1. Methods can differ by half an eV or more on such a carrier, even on one structure.", "At a charge of 0 or above, the vacancy's holes can bond the anions around it in many ways. So further starting structures brought those anions together, or moved one towards the empty site. The most promising new structures, if any, were also relaxed in r²SCAN+rVV10, and count where it finds them clearly lower. A still lower one isn't ruled out. That near the valence-band top, and at so high a charge, (+2/0) may not lie in the gap at all, given the error of the correction for the cell's size.", "At a charge of +2 it has in effect become Se on Zn's site beside a vacancy of Se. No barrier to that change was calculated, so a plain vacancy may persist, with other levels. Only the nearest neighbours are listed, so longer bonds may be left out.", "The study in r²SCAN has these doubts, which the hybrid hasn't tested. With the Fermi level at the valence-band top, In on Zn's site and a distant vacancy of In together cost 1.0 eV less, so there this vacancy may turn into such a pair."]}, "run_times": {"this_property": ["Our DFT code, r²SCAN single point (7 atoms, 4×4×4 k-mesh): 13 s on 4 vCPUs (AMD EPYC).", "Our DFT code, r²SCAN single point (7 atoms, 294 k-points): 16 s on 16 vCPUs (AMD EPYC).", "Our DFT code, r²SCAN single point with band energies (7 atoms, 4×4×4 k-mesh, bands at 202 k-points): 14 s on 16 vCPUs (AMD EPYC).", "Our DFT code, r²SCAN single point with band energies (7 atoms, 4×4×4 k-mesh, bands at 7 k-points): 12 s on 4 vCPUs (AMD EPYC).", "Our DFT code, HSE06 single point (7 atoms, 4×4×4 k-mesh): 50 s on 16 vCPUs (AMD EPYC).", "Our DFT code, r²SCAN single point with band energies (7 atoms, 150 k-points, bands at 4 k-points): 27 s on 4 vCPUs (Intel Xeon).", "Our DFT code, r²SCAN DFPT Γ-point phonons, permittivity and Born charges with their ground state (7 atoms, 96 k-points, 294-point k-mesh for the density and further k-points of its own for the field's response): 85 s on 16 vCPUs (AMD EPYC).", "pydefect, finite-size charge corrections, 58 runs: 2 to 5 s each on 4 vCPUs, summing to 2.3 min.", "Its runs, timed or not, include those on the perfect crystal, and the semilocal search for the defect's structures."]}}